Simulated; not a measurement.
{"formula": "AuSb2Xe2F12", "space_group": "P-1", "property": "phonon spectrum", "method": {"name": "harmonic phonons by finite displacements in r²SCAN+rVV10", "program": "The DFT code for the forces and phonopy 4.13 for the interpolation, with our own scripts for the force constants and sums", "known_error": "In our tests of r²SCAN on magnetic insulators, mostly with a U, the highest optical frequency at Γ, without any longitudinal shift, was typically 1% from the measured one and at worst 35% (17 crystals), and the entropy, which lacks the spins' part, up to 22% too low (4)."}, "notes": ["The force constants are from frozen waves at 8 distinct wavevectors, on a superlattice that is at least 10 Å across.", "The LO–TO splitting is from Born charges and ε∞ found by perturbation theory with PBEsol+U, on the crystal as relaxed in PBEsol+U, with a U of 2.5 eV on Au, so the longitudinal modes and the highest frequency are less sure than the rest.", "The optical frequencies at Γ are without the shift of the longitudinal modes.", "The sums over the modes are given whether or not the crystal survives to each temperature, and leave out anharmonicity, thermal expansion and the spins' part.", "The low modes, which move whole molecules or free atoms against one another, weren't tested against measurement.", "An instability between the calculated wavevectors could be missed, as could a weak one to a uniform strain.", "The Debye temperature is that of a Debye spectrum with the same mean frequency, and can lie far from the usual one, which rests on the sound waves.", "The dispersion's lines are in the reciprocal axes of the conventional cell, and run from Γ up to the wave that doubles the primitive cell. A point with * is interpolated, which is least sure for the lowest branches, and can make a real mode imaginary. At ζ = 0 the longitudinal modes have their shift for that direction.", "Wavevectors q are in the reciprocal axes of the conventional cell.", "The values leave out spin–orbit coupling.", "The remaining notes are on the crystal's structure and ground state.", "Without a U, the gap in r²SCAN+rVV10 of a compound with moments on an open d shell can be several times too narrow.", "r²SCAN+rVV10 can choose the wrong magnetic order, or give one to a crystal that really has none."], "caution": "Some of these results are doubtful; see the notes after them.", "values": {"has_imaginary_modes": false, "highest_frequency_cm-1": 691, "optical_frequencies_at_gamma_cm-1": [32, 45, 54, 61, 62, 63, 64, 67, 76, 77, 83, 84, 91, 93, 108, 130, 135, 157, 160, 166, 189, 190, 211, 215, 244, 247, 251, 259, 263, 265, 271, 279, 284, 286, 319, 341, 460, 468, 577, 578, 620, 626, 647, 651, 658, 662, 669, 676], "highest_longitudinal_frequency_at_gamma_cm-1": 691, "frequencies_at_zone_boundary_cm-1": {"q = (0, 0, 1/2)": [19, 23, 33, 40, 42, 50, 52, 58, 58, 67, 68, 78, 81, 82, 86, 91, 94, 106, 124, 141, 158, 161, 163, 190, 190, 210, 217, 248, 249, 256, 262, 264, 271, 277, 279, 285, 286, 320, 345, 461, 473, 577, 577, 624, 626, 650, 654, 664, 664, 670, 680], "q = (1/2, 1/2, 0)": [22, 36, 36, 39, 48, 53, 56, 56, 63, 69, 71, 72, 73, 79, 81, 83, 87, 112, 119, 134, 157, 167, 172, 184, 189, 204, 213, 245, 255, 262, 264, 265, 269, 276, 279, 282, 288, 320, 343, 464, 469, 579, 581, 624, 624, 649, 651, 667, 668, 676, 677], "q = (0, 1/2, 0)": [23, 29, 30, 39, 43, 51, 53, 58, 62, 65, 68, 68, 75, 84, 89, 90, 97, 104, 124, 141, 158, 158, 167, 189, 191, 208, 218, 244, 248, 251, 259, 264, 272, 281, 285, 286, 295, 316, 343, 463, 474, 576, 577, 622, 628, 648, 651, 658, 662, 680, 690], "q = (1/2, 1/2, 1/2)": [29, 30, 38, 39, 47, 50, 53, 58, 64, 67, 70, 71, 77, 80, 80, 85, 89, 100, 125, 138, 154, 167, 170, 181, 191, 206, 209, 248, 256, 259, 262, 268, 270, 276, 277, 281, 286, 319, 344, 464, 471, 579, 583, 624, 624, 646, 652, 664, 668, 675, 677], "q = (0, 1/2, 1/2)": [31, 36, 38, 40, 45, 51, 55, 57, 58, 62, 71, 72, 73, 75, 85, 91, 96, 107, 131, 135, 156, 160, 164, 188, 191, 210, 218, 247, 249, 252, 259, 262, 267, 278, 284, 286, 295, 317, 344, 466, 473, 576, 576, 621, 629, 649, 652, 660, 662, 681, 687], "q = (1/2, 0, 0)": [34, 41, 46, 46, 46, 52, 53, 60, 61, 65, 66, 70, 72, 75, 78, 86, 96, 109, 114, 138, 157, 167, 171, 181, 192, 205, 213, 243, 256, 260, 266, 266, 272, 276, 280, 283, 285, 320, 344, 466, 471, 579, 581, 623, 624, 648, 651, 666, 666, 675, 688], "q = (1/2, 0, 1/2)": [35, 41, 41, 43, 45, 51, 60, 60, 65, 67, 67, 70, 73, 77, 78, 80, 92, 102, 124, 136, 157, 166, 172, 184, 189, 201, 215, 249, 254, 262, 263, 272, 273, 276, 279, 281, 281, 319, 344, 465, 472, 579, 582, 623, 624, 646, 652, 666, 667, 676, 676]}, "dispersion_cm-1": {"(ζ, 0, 0)": {"ζ = 0": [0, 0, 0, 32, 45, 55, 61, 62, 63, 65, 73, 77, 77, 83, 84, 91, 93, 108, 129, 136, 157, 160, 166, 189, 190, 211, 215, 245, 247, 257, 263, 264, 271, 276, 279, 286, 288, 319, 344, 460, 489, 577, 578, 620, 626, 648, 651, 662, 669, 676, 686], "ζ = 1/4*": [20, 27, 30, 41, 46, 54, 57, 60, 62, 66, 69, 71, 72, 80, 85, 90, 95, 107, 120, 139, 156, 164, 170, 185, 192, 204, 217, 243, 256, 257, 263, 263, 272, 277, 279, 283, 288, 319, 344, 461, 482, 577, 580, 621, 626, 648, 652, 664, 668, 675, 687], "ζ = 1/2": [34, 41, 46, 46, 46, 52, 53, 60, 61, 65, 66, 70, 72, 75, 78, 86, 96, 109, 114, 138, 157, 167, 171, 181, 192, 205, 213, 243, 256, 260, 266, 266, 272, 276, 280, 283, 285, 320, 344, 466, 471, 579, 581, 623, 624, 648, 651, 666, 666, 675, 688]}, "(0, ζ, 0)": {"ζ = 0": [0, 0, 0, 32, 45, 54, 61, 63, 63, 64, 67, 77, 77, 84, 84, 91, 93, 108, 129, 136, 157, 160, 166, 189, 190, 211, 215, 245, 247, 251, 260, 263, 271, 279, 284, 286, 290, 319, 342, 460, 476, 577, 578, 624, 626, 647, 651, 658, 662, 676, 688], "ζ = 1/4*": [13, 18, 27, 33, 45, 52, 55, 60, 63, 68, 70, 71, 77, 82, 86, 92, 94, 107, 126, 139, 158, 160, 167, 189, 190, 210, 216, 244, 248, 251, 259, 264, 272, 280, 285, 285, 293, 317, 342, 461, 475, 576, 578, 623, 627, 647, 651, 658, 662, 678, 689], "ζ = 1/2": [23, 29, 30, 39, 43, 51, 53, 58, 62, 65, 68, 68, 75, 84, 89, 90, 97, 104, 124, 141, 158, 158, 167, 189, 191, 208, 218, 244, 248, 251, 259, 264, 272, 281, 285, 286, 295, 316, 343, 463, 474, 576, 577, 622, 628, 648, 651, 658, 662, 680, 690]}, "(0, 0, ζ)": {"ζ = 0": [0, 0, 0, 32, 45, 54, 61, 63, 63, 66, 68, 76, 77, 84, 85, 91, 93, 108, 129, 137, 157, 160, 166, 189, 190, 211, 217, 247, 250, 251, 263, 264, 271, 277, 279, 284, 286, 319, 344, 460, 475, 577, 578, 624, 626, 651, 653, 662, 665, 676, 677], "ζ = 1/4*": [12, 15, 24, 35, 44, 51, 56, 59, 63, 65, 70, 77, 79, 84, 85, 91, 93, 107, 126, 139, 157, 160, 165, 189, 190, 211, 217, 247, 250, 253, 263, 264, 271, 278, 279, 284, 286, 319, 345, 461, 474, 577, 578, 624, 626, 651, 653, 662, 665, 672, 679], "ζ = 1/2": [19, 23, 33, 40, 42, 50, 52, 58, 58, 67, 68, 78, 81, 82, 86, 91, 94, 106, 124, 141, 158, 161, 163, 190, 190, 210, 217, 248, 249, 256, 262, 264, 271, 277, 279, 285, 286, 320, 345, 461, 473, 577, 577, 624, 626, 650, 654, 664, 664, 670, 680]}}, "density_of_states": {"bin_width_cm-1": 40, "percent_of_modes": [7, 20, 9, 6, 8, 4, 15, 7, 2, 0, 0, 4, 0, 0, 4, 4, 11, 1]}, "mean_frequency_cm-1": 262, "mean_frequency_by_element_cm-1": {"Au": 90, "Sb": 238, "Xe": 72, "F": 312}, "debye_temperature_of_the_mean_frequency_K": 502, "widest_gap_cm-1": 112, "branch_groups": [{"branches": 20, "range_cm-1": [0, 141], "kinetic_energy_percent": {"F": 45, "Xe": 27, "Sb": 16, "Au": 12}}, {"branches": 3, "range_cm-1": [154, 172], "kinetic_energy_percent": {"F": 67, "Au": 16, "Xe": 16}}, {"branches": 2, "range_cm-1": [181, 192], "kinetic_energy_percent": {"F": 99}}, {"branches": 2, "range_cm-1": [201, 218], "kinetic_energy_percent": {"F": 95}}, {"branches": 10, "range_cm-1": [243, 296], "kinetic_energy_percent": {"F": 87, "Sb": 13}}, {"branches": 1, "range_cm-1": [316, 320], "kinetic_energy_percent": {"F": 91}}, {"branches": 1, "range_cm-1": [341, 347], "kinetic_energy_percent": {"F": 85}}, {"branches": 2, "range_cm-1": [459, 498], "kinetic_energy_percent": {"F": 97}}, {"branches": 2, "range_cm-1": [575, 583], "kinetic_energy_percent": {"F": 99}}, {"branches": 2, "range_cm-1": [620, 629], "kinetic_energy_percent": {"F": 95}}, {"branches": 6, "range_cm-1": [645, 691], "kinetic_energy_percent": {"F": 82, "Sb": 18}}], "zero_point_energy_meV_per_atom": 48.7, "vibrational_free_energy_meV_per_atom": {"50 K": 48, "100 K": 43, "200 K": 24, "298 K": -5, "600 K": -130, "1000 K": -353}, "vibrational_entropy_J_per_K_mol_atoms": {"50 K": 5.8, "100 K": 12.8, "200 K": 23.5, "298 K": 31.4, "600 K": 47.1, "1000 K": 59.5}, "isochoric_heat_capacity_J_per_K_mol_atoms": {"50 K": 7.7, "100 K": 12.8, "200 K": 18.2, "298 K": 20.9, "600 K": 23.7, "1000 K": 24.5}, "isochoric_specific_heat_at_298_K_J_per_g_K": 0.382, "mean_on_site_force_constant_N_per_m": {"Au": 153, "Sb": 795, "Xe": 52, "F": 158}, "rms_displacement_along_one_axis_at_298_K_Å": {"Au": 0.149, "Sb": 0.148, "Xe": 0.17, "F": 0.191}, "rms_displacement_along_one_axis_at_0_K_Å": {"Au": 0.04, "Sb": 0.041, "Xe": 0.049, "F": 0.074}, "rms_displacement_by_axis_at_298_K_Å": {"Au": {"a": 0.159, "b": 0.152, "c": 0.136}, "Sb": {"a": 0.148, "b": 0.152, "c": 0.143}, "Xe": {"a": 0.192, "b": 0.162, "c": 0.153}, "F": {"a": 0.19, "b": 0.196, "c": 0.19}}}, "structure": {"cell": {"a": 5.111, "b": 7.622, "c": 7.81, "alpha": 93.03, "beta": 89.8, "gamma": 100.1}, "sites": [["Au", "1a", 0, 0, 0], ["Sb", "2i", 0.4495, 0.6965, 0.7503], ["Xe", "2i", 0.0561, 0.7994, 0.2724], ["F", "2i", 0.1405, 0.6531, 0.8851], ["F", "2i", 0.2215, 0.2347, 0.3573], ["F", "2i", 0.277, 0.5844, 0.5517], ["F", "2i", 0.3776, 0.1726, 0.0385], ["F", "2i", 0.3584, 0.9189, 0.7014], ["F", "2i", 0.4493, 0.5132, 0.1804]], "relaxed_in": "r²SCAN+rVV10", "starting_structure": "a calculated one from the Materials Project"}, "ground_state": {"method": "r²SCAN+rVV10", "program": "dft", "energy_above_hull_meV_per_atom": 0, "magnetic_order": "antiferromagnetic"}, "notes_on_the_results": {"notes": ["The zone's boundary is listed only where a wave doubles the cell. The softest mode there has 28% of its kinetic energy on Xe, 26% on Au, 24% on Sb and 23% on F.", "The displacements are rough, since they rest on long waves that slide layers, chains or molecules past one another.", "The forces are those of its calculated antiferromagnetic order at 0 K.", "The remaining notes are on the crystal's structure and ground state.", "The crystal's relaxation moved far from the starting structure."]}, "run_times": {"this_property": ["r²SCAN+rVV10 single point, 244 runs (spin-polarised): from 62 s (34 atoms, 48 k-points) to 6.5 min (68 atoms, 24 k-points) on 16 vCPUs (Intel Xeon), summing to 11 h.", "PBEsol+U single point, 2 runs (34 atoms, 18 k-points, spin-polarised): 12 to 21 s each on 16 vCPUs (Intel Xeon).", "PBEsol+U search for the lowest filling of the orbitals (34 atoms, 8 k-points, spin-polarised, light settings): 39 s on 4 vCPUs (Intel Xeon).", "PBEsol+U relaxation, 3 runs (34 atoms, spin-polarised): from 29 s (36 k-points, 2 steps) to 2.3 min (36 k-points, 12 steps) on 16 vCPUs (Intel Xeon), summing to 4.2 min.", "PBEsol+U single point with band energies, 2 runs (34 atoms, 80 k-points, spin-polarised): 72 s (bands at 77 k-points) and 76 s (bands at 30 k-points) on 16 vCPUs (Intel Xeon).", "PBEsol+U DFPT permittivity and Born charges with their ground state (34 atoms, 48 k-points, further k-points of its own for the field's response, spin-polarised): 6.0 min on 16 vCPUs (Intel Xeon).", "phonopy, phonon spectrum and thermal properties from given force constants (17 atoms): 7 s on 4 vCPUs (AMD EPYC).", "phonopy, phonon density of states from given force constants (17 atoms): 4 s on 4 vCPUs (AMD EPYC).", "phonopy, phonon dispersion from given force constants (17 atoms): 2 s on 4 vCPUs (AMD EPYC).", "Together these used 179 vCPU-hours."]}}